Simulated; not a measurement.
{"formula": "CaRh4Bi12", "space_group": "Im-3", "property": "Bader charges", "method": {"name": "r²SCAN+rVV10, with Bader's analysis of the density", "program": "our DFT code", "known_error": "In our tests on over 100 crystals, our DFT code's and VASP's mean charges of an element differed by 0.01 e in the median, and by about 0.3 e at most, in perchlorates, where our DFT code's match a calculation with all the electrons."}, "notes": ["A Bader charge is not an oxidation state: in a salt it's usually smaller, and in an alloy it also counts how the atoms share the space.", "Our own script averages the atoms' charges, and gives any maximum of the density on a bond between two like atoms of a non-metal or metalloid to those atoms.", "Electrons between the atoms, as in an electride, count as an atom's unless the density has a maximum there.", "The values leave out spin–orbit coupling."], "structure": {"cell": {"a": 9.72}, "sites": [["Ca", "2a", 0, 0, 0], ["Rh", "8c", 0.25, 0.25, 0.25], ["Bi", "24g", 0, 0.1585, 0.3346]], "relaxed_in": "r²SCAN+rVV10", "starting_structure": "a calculated one from the Alexandria database"}, "values": {"mean_charges_e": {"Ca": 1.39, "Rh": -0.59, "Bi": 0.08}, "mean_basin_volumes_Å3": {"Ca": 16.8, "Rh": 20.4, "Bi": 30.1}}, "ground_state": {"method": "r²SCAN+rVV10", "program": "our DFT code", "energy_above_hull_meV_per_atom": 12, "magnetic_order": "none"}, "run_times": {"this_property": ["Our DFT code, r²SCAN+rVV10 single point with Bader charges (17 atoms, 6×6×6 k-mesh): 14 s on 16 vCPUs (AMD EPYC)."]}}